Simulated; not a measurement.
{"formula": "Mg2FeAsO6", "space_group": "R3", "property": "relaxed structure and formation energy", "method": {"name": "r²SCAN+U (U = 2.5 eV on Fe)", "program": "dft", "known_error": "On oxides and halides with a U in our tests, it missed measured formation enthalpies by 0.03 eV per atom and volumes by 1% on average. Its competing phases and elements may have used any of our builds. Put on one zero, their energies agreed within 0.13 meV per atom in nine of ten, but about one magnetic run in fifty ended in another state."}, "notes": ["A learned potential took the relaxation's first steps, and DFT finished it. No distortion of lower symmetry was looked for, except any that an order of spins or orbitals brings, so the crystal may be unstable against one.", "The hull is built from a list of measured and predicted phases of these elements, in the same method. Most of those were relaxed by a learned potential and then loosely by DFT, which in a few left the potential's cell as it was.", "The energies of the metals with a U, and of O₂, F₂ and Cl₂, each have a shift that is fitted to measured formation enthalpies.", "A label such as Mg1 counts that element's sites, in the structure's order.", "The formation energy is relative to hcp Mg, Fe's fitted energy, black As (not its usual form) and O₂'s fitted energy.", "Our list of phases has no other structure of this formula, so none was compared.", "Its gap is called direct or indirect in the zone of the magnetic cell, which is twice as large as the crystal's primitive cell and folds its bands.", "In our tests on oxides, the gap in r²SCAN with a U missed measured ones by 0.5 eV on average, and was about as often too wide as too narrow.", "r²SCAN+U can choose the wrong magnetic order, or give one to a crystal that really has none."], "values": {"formation_energy_eV_per_atom": -2.17, "energy_above_hull_meV_per_atom": 80, "band_gap_eV": 2.63, "gap_is_direct": false, "least_direct_gap_eV": 2.72, "density_g_per_cm3": 4.67, "volume_Å3_per_atom": 9.79, "magnetic_order": "antiferromagnetic", "kind_of_order_is_decided_in_this_method": true, "net_moment_μB_per_formula_unit": 0.0, "dimensions_of_bonding": 3, "is_polar": true, "nearest_neighbours_Å": {"As–O": 1.81, "Fe–O": 1.94, "Mg–O": 2.02}, "neighbours": {"Mg1": "6 O (3 at 2.02 and 3 at 2.11 Å) [MgO₆ octahedron, angles 77 to 107°]", "Mg2": "6 O (3 at 2.03 and 3 at 2.15 Å) [MgO₆ octahedron, angles 72 to 107°]", "Fe": "6 O (3 at 1.94 and 3 at 2.17 Å) [FeO₆ octahedron, uneven bonds, angles 79 to 101°]", "As": "6 O (3 at 1.81 and 3 at 1.90 Å) [AsO₆ octahedron, angles 83 to 97°]", "O1": "1 As at 1.81 Å, 2 Mg at 2.03 and 2.11 Å and 1 Fe at 2.17 Å", "O2": "1 As at 1.90 Å, 1 Fe at 1.94 Å and 2 Mg at 2.02 and 2.15 Å"}, "shortest_distances_of_other_pairs_Å": {"Mg–Fe": 2.85, "Mg–Mg": 3.61}, "lowest_mixture_of_other_formulas": [{"formula": "Mg3(AsO4)2", "space_group": "I-4", "share_of_atoms": 0.65, "formation_energy_eV_per_atom": -2.324, "structure_is_from": "the Materials Project"}, {"formula": "MgFe2O4", "space_group": "P4_122", "share_of_atoms": 0.35, "formation_energy_eV_per_atom": -2.111, "structure_is_from": "the Materials Project"}], "energy_above_that_mixture_meV_per_atom": 80}, "structure": {"cell": {"a": 5.029, "c": 13.403}, "sites": [["Mg", "3a", 0, 0, 0], ["Mg", "3a", 0, 0, 0.493], ["Fe", "3a", 0, 0, 0.2126], ["As", "3a", 0, 0, 0.7026], ["O", "9b", 0.0042, 0.3775, 0.4366], ["O", "9b", 0.0551, 0.6867, 0.2775]], "relaxed_in": "r²SCAN+U (U = 2.5 eV on Fe)", "before_relaxation": {"source": "a calculated one from the Alexandria database", "space_group": "R3", "cell": {"a": 5.093, "c": 13.55}, "sites": [["Mg", "3a", 0, 0, 0], ["Mg", "3a", 0, 0, 0.4938], ["Fe", "3a", 0, 0, 0.2122], ["As", "3a", 0, 0, 0.7034], ["O", "9b", 0.0016, 0.3764, 0.438], ["O", "9b", 0.0548, 0.6872, 0.2782]]}}, "notes_on_the_results": {"notes": ["Through its 6 O, Mg1 shares a face with 1 Fe, edges with 3 As, and corners with 6 Mg (Mg–O–Mg 121 to 127°) and 3 Fe. Through its 6 O, Mg2 shares a face with 1 As, edges with 3 Fe, and corners with 6 Mg (Mg–O–Mg 121 to 127°) and 3 As. Through its 6 O, Fe shares a face with 1 Mg, edges with 3 Mg, and corners with 3 Mg and 6 As. Through its 6 O, As shares a face with 1 Mg, edges with 3 Mg, and corners with 3 Mg and 6 Fe.", "Occupations of the d shells' natural orbitals, out of 1 for each spin, with U = 2.5 eV on Fe: Fe, majority 1.00 × 3, 0.99 × 2 and minority 0.25 × 2, 0.10 × 3."]}, "run_times": {"relaxation_and_ground_state": ["The learned potential PET-OMat, first guess at the structure, which DFT may not use (10 atoms): 8 s on 4 vCPUs (AMD EPYC).", "r²SCAN+U single point, 7 runs: from 7 s (10 atoms, 98 k-points, light settings) to 27 s (10 atoms, 432 k-points, spin-polarised) on 4 vCPUs (AMD EPYC), summing to 83 s.", "r²SCAN+U single point, 3 runs (20 atoms, spin-polarised): from 13 s (64 k-points, light settings) to 47 s (216 k-points) on 16 vCPUs (AMD EPYC), summing to 73 s.", "r²SCAN+U relaxation (10 atoms, 98 k-points, spin-polarised, 7 steps): 21 s on 16 vCPUs (AMD EPYC).", "r²SCAN+U single point with band energies, 2 runs (20 atoms, 216 k-points, spin-polarised): 61 s (bands at 134 k-points) and 64 s (bands at 37 k-points) on 16 vCPUs (AMD EPYC).", "Together these used 64 vCPU-minutes."]}}